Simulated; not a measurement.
{"formula": "BaCaZnP2", "space_group": "Cmc2_1", "property": "surface energy and band edges", "of": {"face": "(1 0 0)", "termination": "BaCaZnP2, with BaCaZnP2 at 2.10 Å beneath it as cut"}, "method": {"name": "r²SCAN+rVV10 on a slab, with HSE06 for the band edges that are marked so", "program": "dft", "known_error": "In our tests on ten faces, ionisation energies were on average 0.4 eV off in HSE06 and 0.8 in r²SCAN, and up to 1.1 and 1.7 too low (MgO), and seven faces' affinities 0.3 and 0.4 eV off on average, and up to 0.9 and 1.2; the surface energy is untested."}, "notes": ["The slab is bare and stoichiometric. A learned potential (PET-OMat) chose its cut and starting positions, from which r²SCAN+rVV10 relaxed it, with its middle held. A reconstruction may have been missed."], "caution": "The crystal's structure or ground state is in some doubt; see the notes after the results.", "structure": {"cell": {"a": 4.205, "b": 16.826, "c": 6.932}, "sites": [["Ba", "4a", 0, 0.2021, 0], ["Ca", "4a", 0, 0.0251, 0.2988], ["Zn", "4a", 0, 0.4114, 0.1404], ["P", "4a", 0, 0.1563, 0.5543], ["P", "4a", 0, 0.446, 0.5078]], "relaxed_in": "r²SCAN+rVV10", "starting_structure": "a calculated one from the Open Quantum Materials Database", "slab": {"atoms": 80, "thickness_A": 16.8, "surface_cell": {"a": 6.93, "b": 16.83, "gamma": 90.0}}}, "values": {"surface_energy_J_per_m2": 1.08, "ionisation_energy_eV": 3.67, "electron_affinity_eV": 2.82, "ionisation_energy_hse06_eV": 3.81, "electron_affinity_hse06_eV": 2.62, "gap_at_face_eV": 0.85, "tensile_surface_stress_averaged_over_directions_N_per_m": 0.1, "outer_atoms_move_out_from_slab_middle_A": {"Ca": -0.22, "P": {"least": -0.12, "greatest": 0.09}, "Ba": 0.11, "Zn": -0.24}}, "ground_state": {"method": "r²SCAN+rVV10", "program": "dft", "energy_above_hull_meV_per_atom": 0, "magnetic_order": "none"}, "notes_on_the_results": {"notes": ["The cut breaks 6.9 Ba–P (3.20 to 3.26 Å), 6.9 Ca–P (2.88 to 2.95 Å) and 3.4 Zn–P (2.46 Å) bonds per nm², besides 3.4 Ca–Zn (3.05 Å) contacts, for the two new faces together.", "The remaining notes are on the crystal's structure and ground state.", "At its size, the gap in r²SCAN+rVV10 is typically 20 to 40% too narrow, by our tests, and can be under half the real one."]}, "run_times": {"this_property": ["The learned potential PET-OMat, first guess at the structure, which DFT may not use (10 atoms): 12 s on 4 vCPUs (AMD EPYC).", "The learned potential PET-OMat, screening and relaxations of candidate slabs, 4 runs (at most 128 atoms): from 41 s (1 face) to 4.8 min (13 faces) on 16 vCPUs (AMD EPYC), summing to 8.2 min.", "r²SCAN+rVV10 single point, 16 runs: from 13 s (10 atoms, 160 k-points) to 3.4 min (60 atoms, 49 k-points, cell with vacuum) on 16 vCPUs (AMD EPYC), summing to 16 min.", "r²SCAN+rVV10 single point, 4 runs: from 21 s (10 atoms, 140 k-points) to 30 s (10 atoms, 147 k-points) on 4 vCPUs (AMD EPYC), summing to 98 s.", "r²SCAN+rVV10 relaxation in a fixed cell, 4 runs (cell with vacuum): from 14 s (20 atoms, 24 k-points, 4 steps) to 1.9 min (80 atoms, 8 k-points, 6 steps) on 16 vCPUs (AMD EPYC), summing to 3.7 min.", "r²SCAN+rVV10 single point with band energies, 2 runs (cell with vacuum): 51 s (30 atoms, 35 k-points, bands at 26 k-points) and 1.9 min (80 atoms, 10 k-points, bands at 14 k-points) on 16 vCPUs (AMD EPYC).", "r²SCAN+rVV10 single point with band energies, 2 runs (10 atoms, bands at 1 k-point): 12 s (80 k-points) and 16 s (135 k-points) on 4 vCPUs (AMD EPYC).", "HSE06 single point (10 atoms, 80 k-points): 27 s on 16 vCPUs (AMD EPYC).", "HSE06 single point, 2 runs (cell with vacuum): 38 s (20 atoms, 12 k-points) and 2.4 min (50 atoms, 3 k-points) on 16 vCPUs (AMD EPYC).", "Together these used 9.1 vCPU-hours.", "These runs were for 5 cuts of its faces together."]}}